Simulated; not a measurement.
{"formula": "ZnS", "space_group": "P3m1", "property": "electric field gradients and quadrupole couplings", "method": {"name": "r²SCAN", "program": "dft", "known_error": "In our tests on 74 crystals, 83 quadrupole couplings of various elements lay typically 10% from the measured ones, and within 25% four times in five, though small ones can be far off."}, "notes": ["The gradients are for atoms at rest. Vzz is the tensor's principal value of largest size. A coupling is the size of eQVzz/h, for the isotope's tabulated quadrupole moment Q (Stone, IAEA, INDC(NDS)-0833, 2021). A site's number counts its element's sites in the structure's order.", "The remaining notes are on the crystal's structure and ground state.", "The gap in r²SCAN is typically 20 to 30% too narrow, by our tests."], "values": {"sites": {"Zn1": {"Vzz_1e21_V_per_m2": 0.046, "asymmetry": 0.0, "Vzz_axis": "along c (towards a neighbouring S)", "isotope": "67Zn", "quadrupole_coupling_size_MHz": 0.136, "highest_NQR_line_MHz": 0.041}, "Zn2": {"Vzz_1e21_V_per_m2": 0.0}, "Zn3": {"Vzz_1e21_V_per_m2": 0.06, "asymmetry": 0.0, "Vzz_axis": "along c (towards a neighbouring S)", "isotope": "67Zn", "quadrupole_coupling_size_MHz": 0.176, "highest_NQR_line_MHz": 0.053}, "Zn4": {"Vzz_1e21_V_per_m2": -0.035, "asymmetry": 0.0, "Vzz_axis": "along c (towards a neighbouring S)", "isotope": "67Zn", "quadrupole_coupling_size_MHz": 0.104, "highest_NQR_line_MHz": 0.031}, "Zn5": {"Vzz_1e21_V_per_m2": -0.03, "asymmetry": 0.0, "Vzz_axis": "along c (towards a neighbouring S)", "isotope": "67Zn", "quadrupole_coupling_size_MHz": 0.087, "highest_NQR_line_MHz": 0.026}, "Zn6": {"Vzz_1e21_V_per_m2": -0.054, "asymmetry": 0.0, "Vzz_axis": "along c (towards a neighbouring S)", "isotope": "67Zn", "quadrupole_coupling_size_MHz": 0.16, "highest_NQR_line_MHz": 0.048}, "Zn7": {"Vzz_1e21_V_per_m2": 0.051, "asymmetry": 0.0, "Vzz_axis": "along c (towards a neighbouring S)", "isotope": "67Zn", "quadrupole_coupling_size_MHz": 0.149, "highest_NQR_line_MHz": 0.045}, "Zn8": {"Vzz_1e21_V_per_m2": 0.06, "asymmetry": 0.0, "Vzz_axis": "along c (towards a neighbouring S)", "isotope": "67Zn", "quadrupole_coupling_size_MHz": 0.177, "highest_NQR_line_MHz": 0.053}, "S1": {"Vzz_1e21_V_per_m2": 0.079, "asymmetry": 0.0, "isotope": "33S", "quadrupole_coupling_size_MHz": 0.132, "highest_NQR_line_MHz": 0.066}, "S2": {"Vzz_1e21_V_per_m2": 0.29, "asymmetry": 0.0, "isotope": "33S", "quadrupole_coupling_size_MHz": 0.481, "highest_NQR_line_MHz": 0.241}, "S3": {"Vzz_1e21_V_per_m2": 0.019, "asymmetry": 0.0, "isotope": "33S", "quadrupole_coupling_size_MHz": 0.031, "highest_NQR_line_MHz": 0.016}, "S4": {"Vzz_1e21_V_per_m2": 0.27, "asymmetry": 0.0, "isotope": "33S", "quadrupole_coupling_size_MHz": 0.458, "highest_NQR_line_MHz": 0.229}, "S5": {"Vzz_1e21_V_per_m2": 0.21, "asymmetry": 0.0, "isotope": "33S", "quadrupole_coupling_size_MHz": 0.353, "highest_NQR_line_MHz": 0.177}, "S6": {"Vzz_1e21_V_per_m2": 0.21, "asymmetry": 0.0, "isotope": "33S", "quadrupole_coupling_size_MHz": 0.348, "highest_NQR_line_MHz": 0.174}, "S7": {"Vzz_1e21_V_per_m2": 0.087, "asymmetry": 0.0, "isotope": "33S", "quadrupole_coupling_size_MHz": 0.147, "highest_NQR_line_MHz": 0.073}, "S8": {"Vzz_1e21_V_per_m2": 0.02, "asymmetry": 0.0, "isotope": "33S", "quadrupole_coupling_size_MHz": 0.034, "highest_NQR_line_MHz": 0.017}}}, "structure": {"cell": {"a": 3.809, "c": 24.932}, "sites": [["Zn", "1a", 0, 0, 0], ["Zn", "1a", 0, 0, 0.2502], ["Zn", "1a", 0, 0, 0.5004], ["Zn", "1b", "1/3", "2/3", 0.125], ["Zn", "1b", "1/3", "2/3", 0.3754], ["Zn", "1b", "1/3", "2/3", 0.7502], ["Zn", "1c", "2/3", "1/3", 0.6252], ["Zn", "1c", "2/3", "1/3", 0.8752], ["S", "1a", 0, 0, 0.0936], ["S", "1a", 0, 0, 0.3439], ["S", "1a", 0, 0, 0.594], ["S", "1b", "1/3", "2/3", 0.2187], ["S", "1b", "1/3", "2/3", 0.4691], ["S", "1b", "1/3", "2/3", 0.8439], ["S", "1c", "2/3", "1/3", 0.7188], ["S", "1c", "2/3", "1/3", 0.9688]], "relaxed_in": "r²SCAN", "starting_structure": "a calculated one from the Materials Project"}, "ground_state": {"method": "r²SCAN", "program": "dft", "energy_above_hull_meV_per_atom": 0, "magnetic_order": "none"}, "notes_on_the_results": {"notes": ["At Zn2, Vzz is under 0.005 in size, and is counted as zero."]}, "run_times": {"this_property": ["r²SCAN single point with electric field gradients (16 atoms, 144 k-points): 13 s on 4 vCPUs (AMD EPYC)."]}}